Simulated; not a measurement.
{"formula": "NiSbAs", "space_group": "Pmn2_1", "property": "Mössbauer parameters", "of": {"nucleus": "121Sb"}, "method": {"name": "r²SCAN", "program": "dft", "known_error": "In our tests its isomer shifts missed 16 measured ones by 0.5 mm/s on average, and its quadrupole couplings missed 83 measured ones of various elements, three of them Sb's, by 10% in the median."}, "notes": ["The parameters are for atoms at rest. Velocities are for the γ ray of 37.13 keV. The coupling is eQVzz, for the ground level's tabulated quadrupole moment Q of −543 mb (Stone, IAEA, INDC(NDS)-0833, 2021).", "The isomer shift is against InSb, from the density at the nucleus by a straight line that is fitted to the measured shifts of 16 sites. In our tests that line put InSb itself at +0.47 mm/s, and not at zero. How well it ranks similar crystals hasn't been tested.", "Spin–orbit coupling is left out, which can move the gradients at and beside Sb. In our tests it moved some heavy elements' by next to nothing, and Bi's in Bi₂Se₃ by over half."], "values": {"sites": {"Sb": {"isomer_shift_mm_per_s": -1.01, "quadrupole_coupling_mm_per_s": -4.38, "Vzz_1e21_V_per_m2": 10.0, "asymmetry": 0.48, "Vzz_axis": "towards a neighbouring As"}}}, "structure": {"cell": {"a": 3.729, "b": 4.943, "c": 6.056}, "sites": [["Ni", "2a", 0, 0.2251, 0], ["Sb", "2a", 0, 0.4609, 0.3696], ["As", "2a", 0, 0.0344, 0.6411]], "relaxed_in": "r²SCAN", "starting_structure": "a calculated one, made by putting other elements into a structure from the Materials Project or the Crystallography Open Database and relaxing it with the learned potential PET-OMat"}, "ground_state": {"method": "r²SCAN", "program": "dft", "energy_above_hull_meV_per_atom": 11, "magnetic_order": "none"}, "notes_on_the_results": {"notes": ["By Löwdin's projections, Sb's valence shell holds 1.73 s and 3.21 p electrons, of which the p orbital along the axis of Vzz holds 0.96 electrons, and the two across it 1.13 each on average. These counts move charge from anions to cations, so they compare only between sites with like neighbours, and to about 0.03 electron. In our tests an imbalance of under 0.2 electron followed the gradient poorly. In a few test crystals an s electron was worth about −19 mm/s of shift, and a p electron +1."]}, "run_times": {"this_property": ["r²SCAN single point with electric field gradients (6 atoms, 3,456 k-points): 37 s on 16 vCPUs (AMD EPYC).", "r²SCAN single point with electric field gradients (6 atoms, 1,664 k-points): 65 s on 4 vCPUs (AMD EPYC).", "r²SCAN single point (6 atoms, 756 k-points): 45 s on 4 vCPUs (AMD EPYC).", "Together these used 17 vCPU-minutes."]}}